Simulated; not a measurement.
{"property": "how strain changes a point defect's energies", "host": "B2 RuAl", "formula": "RuAl", "defect": "In on a site of Al", "symbol": "In_Al", "method": "Plane-wave PAW DFT, in a supercell of 128 sites with 6×6×6 k-points, Methfessel–Paxton smearing of 0.2 eV and the defect's own symmetry, at 0 K and without vibrations, dispersion or spin–orbit coupling. It started on that site and was rattled and relaxed, and no other site was searched. PBEsol relaxed the atoms to 0.005 eV/Å without strain, and to 0.01 at each strain of the series. r²SCAN and RPBE each moved the atoms again, without strain. Each method has its own lattice and elastic constants, and its cutoff's middle is 390 eV in PBEsol, 450 eV in r²SCAN and 390 eV in RPBE. Each relaxed cell was searched for lower electronic states of that symmetry. A strained one starts from the unstrained structure and magnetic order, so another form may come lower under strain. Dipoles come from the stress less the perfect supercell's, averaged over the defect's own symmetry.", "known_error": "On about 4×4×4 k-points the main method (PBEsol, or RPBE in Fe, Co and Ni) missed 63 measured volumes of solutes and vacancies in elemental metals by just over 25% of their mean size on average, with every clear sign right, which narrowly fails a mark that was set beforehand. It was worst in iron and for both vacancies that were checked, whose contractions came out about twice the measured ones. No compound was checked. The series' departures from straight lines depend on the k-mesh, and are unsure.", "definitions": "Strain and stress are positive in tension. The conventional cell's a lies along x and its b in the plane of x and y, and tensors are listed as xx, yy, zz, yz, xz and xy. The elastic dipole is minus the formation energy's slope in the strain, with the atoms' chemical potentials fixed. The relaxation volume is that energy's slope in the pressure, where 1 Å³ is 6.24 meV/GPa. It's the crystal's change of volume at a fixed number of sites. An atom's listed neighbours are only its nearest, and may leave out bonds that are over about a tenth longer. Under biaxial strain the crystal is a film on the named plane with a free face, and under uniaxial stress a bar along the named direction with free sides, both by linear elasticity.", "notes": [], "host_crystal": {"space_group": "Pm-3m", "a_b_c_Å": {"PBEsol": [2.976, 2.976, 2.976], "r²SCAN": [2.983, 2.983, 2.983], "RPBE": [3.021, 3.021, 3.021]}, "volume_per_atom_Å3": {"PBEsol": 13.18, "r²SCAN": 13.27, "RPBE": 13.79}, "bulk_modulus_GPa": {"PBEsol": 219, "r²SCAN": 221, "RPBE": 194}, "elastic_constants_in_PBEsol_GPa": {"C11": 337, "C12": 160, "C44": 136}}, "structure_in_PBEsol": {"point_group_within_0.04_Å": "m-3m", "in_words": "One In has 8 Ru at 2.64 Å, and lies on a site of Al, which in the perfect crystal has 8 neighbours at a mean 2.58 Å.", "nearest_atoms_Å": ["In 0.00 0.00 0.00", "Ru -1.52 -1.52 -1.52", "Ru -1.52 -1.52 1.52", "Ru 1.52 -1.52 -1.52", "Ru 1.52 -1.52 1.52", "Ru -1.52 1.52 -1.52", "Ru 1.52 1.52 -1.52", "Ru -1.52 1.52 1.52", "Ru 1.52 1.52 1.52"]}, "Bader_charges_and_volumes_in_PBEsol": "In +0.44 e and 13.5 Å³; the perfect host's Al +1.95 e and 5.3 Å³; the perfect host's Ru -1.95 e and 21.1 Å³", "elastic_dipole_eV": {"PBEsol": [9.0, 9.0, 9.0, 0.0, 0.0, 0.0], "r²SCAN": [9.4, 9.4, 9.4, 0.0, 0.0, 0.0], "RPBE": [9.0, 9.0, 9.0, 0.0, 0.0, 0.0]}, "relaxation_volume_Å3": {"PBEsol": 6.6, "r²SCAN": 6.9, "RPBE": 7.4}, "slopes_of_the_formation_energy": {"meV_per_%_of_biaxial_strain": {"(0 0 1)": {"PBEsol": -95, "r²SCAN": -102, "RPBE": -95}}, "meV_per_%_of_strain_under_uniaxial_stress": {"[1 0 0]": {"PBEsol": -32, "r²SCAN": -35, "RPBE": -32}}}, "agreement_of_the_methods": "Each of the defect's volumes and slopes has 3 methods. Of the 3 that aren't close to zero, they agree on every sign, and their range is a median 8% of the largest size.", "series_in_PBEsol": {"hydrostatic_pressure": {"volume_change_%": [-1.5, 0.0, 1.5], "pressure_GPa": [3.41, 0.0, -3.17], "defect": {"change_in_formation_energy_meV": [138, 0, -132], "mean_distance_from_In_to_its_8_nearest_Ru_Å": [2.629, 2.642, 2.655]}}, "biaxial_strain_on_(0 0 1)": {"strain_%": [-2.0, -1.0, 0.0, 1.0, 2.0], "stress_GPa": [-7.35, -3.56, 0.0, 3.35, 6.53], "volume_change_per_unit_strain": 1.05, "defect": {"change_in_formation_energy_meV": [197, 97, 0, -92, -180], "mean_distance_from_In_to_its_8_nearest_Ru_Å": [2.624, 2.633, 2.642, 2.652, 2.662]}}, "uniaxial_stress_along_[1 0 0]": {"strain_%": [-1.0, 0.0, 1.0], "stress_GPa": [-2.4, 0.0, 2.28], "volume_change_per_unit_strain": 0.36, "defect": {"change_in_formation_energy_meV": [32, 0, -32], "mean_distance_from_In_to_its_8_nearest_Ru_Å": [2.639, 2.642, 2.645]}}}, "run_times": ["PBEsol relaxation, in the DFT code (128 atoms): 29 s on 32 vCPUs (Intel Xeon).", "PBEsol relaxation and search for lower states of the perfect supercell, in the DFT code (128 atoms): 69 s on 32 vCPUs (AMD EPYC).", "PBEsol relaxation and search for lower states, in the DFT code (128 atoms): 213 s on 32 vCPUs (Intel Xeon).", "PBEsol relaxations and searches for lower states under strain of the perfect supercell, in the DFT code, 3 runs (128 atoms): 167 to 805 s each on 32 vCPUs (AMD EPYC).", "PBEsol relaxations and searches for lower states under strain, in the DFT code, 3 runs (128 atoms): 481 to 1,557 s each on 32 vCPUs (Intel Xeon).", "r²SCAN relaxation and search for lower states of the perfect supercell, in the DFT code (128 atoms): 114 s on 32 vCPUs (AMD EPYC).", "r²SCAN relaxation and search for lower states, in the DFT code (128 atoms): 416 s on 32 vCPUs (Intel Xeon).", "RPBE relaxation and search for lower states of the perfect supercell, in the DFT code (128 atoms): 80 s on 32 vCPUs (AMD EPYC).", "RPBE relaxation and search for lower states, in the DFT code (128 atoms): 680 s on 32 vCPUs (Intel Xeon)."]}